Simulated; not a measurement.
{"formula": "ScAg6Al6", "space_group": "Immm", "property": "electric field gradients and quadrupole couplings", "method": {"name": "r²SCAN", "program": "dft", "known_error": "In our tests on 74 crystals, 83 quadrupole couplings of various elements lay typically 10% from the measured ones, and within 25% four times in five, though small ones can be far off."}, "notes": ["The gradients are for atoms at rest. Vzz is the tensor's principal value of largest size. A coupling is the size of eQVzz/h, for the isotope's tabulated quadrupole moment Q (Stone, IAEA, INDC(NDS)-0833, 2021). A site's number counts its element's sites in the structure's order."], "caution": "Some of these results are doubtful; see the notes after them.", "values": {"sites": {"Sc": {"Vzz_1e21_V_per_m2": -0.9, "asymmetry": 0.39, "isotope": "45Sc", "quadrupole_coupling_size_MHz": 4.77, "highest_NQR_line_MHz": 1.01}, "Ag1": {"Vzz_1e21_V_per_m2": null}, "Ag2": {"Vzz_1e21_V_per_m2": 3.03, "asymmetry": 0.5}, "Ag3": {"Vzz_1e21_V_per_m2": 3.96, "asymmetry": 0.03}, "Al1": {"Vzz_1e21_V_per_m2": -0.33, "asymmetry": 0.89, "Vzz_axis": "along c", "isotope": "27Al", "quadrupole_coupling_size_MHz": 1.17, "highest_NQR_line_MHz": 0.316}, "Al2": {"Vzz_1e21_V_per_m2": 0.63, "asymmetry": 0.87, "Vzz_axis": "at 72° to its shortest bond (to Al)", "isotope": "27Al", "quadrupole_coupling_size_MHz": 2.24, "highest_NQR_line_MHz": 0.605}}}, "structure": {"cell": {"a": 5.324, "b": 8.941, "c": 9.266}, "sites": [["Sc", "2a", 0, 0, 0], ["Ag", "4g", 0, 0.3353, 0], ["Ag", "4i", 0, 0, 0.3443], ["Ag", "4j", 0.5, 0, 0.1877], ["Al", "4h", 0, 0.2693, 0.5], ["Al", "8k", 0.25, 0.25, 0.25]], "relaxed_in": "r²SCAN", "starting_structure": "a calculated one from the Alexandria database"}, "ground_state": {"method": "r²SCAN", "program": "dft", "energy_above_hull_meV_per_atom": 53, "magnetic_order": "none"}, "notes_on_the_results": {"notes": ["In 10²¹ V/m², Vzz comes out as +0.42 (asymmetry 0.16) at Ag1. That isn't given as a value, since it changes much with the k-points.", "At Al1, a coarser mesh of k-points changes the gradient by 9%.", "At Al2, a coarser mesh of k-points changes the gradient by 5%.", "By Löwdin's projections, Al1's p orbital along the axis of Vzz holds 0.76 electrons, and the two across it 0.95 each on average; Al2's p orbital along the axis of Vzz holds 0.88 electrons, and the two across it 0.90 each on average. These counts move charge from anions to cations, so they compare only between sites with like neighbours, and to about 0.03 electron. In our tests an imbalance of under 0.2 electron followed the gradient poorly.", "At Sc, Ag2 and Ag3, a coarser mesh of k-points may change the gradient by up to a quarter, or by 0.04 × 10²¹ V/m² where it is small.", "Where the asymmetry is near 1, Vzz's sign and axis say little."]}, "run_times": {"this_property": ["r²SCAN single point with electric field gradients, 2 runs (13 atoms): 10 s (500 k-points) and 13 s (864 k-points) on 16 vCPUs (AMD EPYC).", "r²SCAN single point (13 atoms, 500 k-points): 12 s on 16 vCPUs (AMD EPYC).", "Together these used 9.3 vCPU-minutes."]}}